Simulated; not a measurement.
{"film": "amorphous Ga–Zn oxide (Ga:Zn = 5:1)", "defect": "one added H", "method": "Plane-wave PAW DFT in VASP 6.6.1, with the potentials In_d, Ga_d_GW, Zn, O and H, at 450 eV, in a periodic amorphous cell of about 72 metal atoms, made self-consistent at the one k-point (¼, ¼, ¼). Each run begins with a rough one in PBEsol, which in a charged cell gives a BRMIX warning, as it starts from neutral atoms. Every run is a single point at a structure that r²SCAN relaxed in our DFT code, in a cell that a learned potential had quenched. A defect's structure is a minimum from a search about one site. It needn't be the lowest there, nor its charge the stable one. The cell has one defect for about 100 O, and a uniform background cancels any charge. Its O are matched to the perfect film's by the least movement, which also names any vacant site, and a distance from the defect is from the nearest of that site and its H. The O K edge is the absorption of X-rays by one O's 1s electron, in the dipole approximation, as the mean of three polarisations. The cell is made self-consistent, without spin, with a whole 1s electron or half of one taken from that O and from the cell, in the meta-GGA r²SCAN or LAK. With that density held, the empty levels are found at four special k-points. A line's energy is its level, plus the cost in total energy of the whole hole in the same functional, plus one constant for each method, which puts crystalline ZnO's highest peak at 537.6 eV, the median of seven published spectra, which span 1.1 eV. Lines are Gaussians, 1 eV wide at half height, and there are no vibrations or excitations of a second electron. Everything is for 528 to 548 eV. The edge is where the cross-section first reaches 0.25 Mb, the mean energy is weighted by it, and a peak is a maximum that stands out by 3% of the highest. An initial-state shift is the depth of r²SCAN's 1s level with no hole, less the mean in the perfect cell. For that, the levels of the half of the atoms that lie furthest from the defect are aligned with the perfect cell's. The O is the hydroxyl's, or at a vacancy the one within 4 Å whose level the vacancy changes most, up or down. It's compared with the O at the same site of the perfect film. A film's spectrum would be the mean over all its O. The initial-state shifts aren't corrected for the charged defect's periodic images or background. In, Ga and Zn count as bonded to O within 2.65, 2.35 and 2.5 Å, and to H within 2.45, 2.2 and 2.25, and H to O within 1.3.", "film's_making": "The film is modelled by 8 cubic, periodic and stoichiometric cells of 174 atoms, with no surface and no hydrogen of their own. A learned potential cooled each from a melt, at 10 K/ps from 1,900 to 700 K, at no pressure. r²SCAN relaxed the cells to zero pressure, though a cube keeps a shear stress of about 1 GPa, and aged them: it put a vacancy (neutral, and +2) or a proton at each O, or a hydride beside each metal atom, relaxed, undid that and relaxed again, and kept any form that was over 0.04 eV lower with no O–O or metal–metal bond. A wider search can still find lower ones. A sputtered or ALD film isn't made so, and its structure may differ.", "known_errors": "At three sites in r²SCAN with a whole hole, a 3×3×3 mesh in place of the four k-points changed the cross-section by 1% on average, and moved the edge and peaks by at most 0.1 eV, though a faint peak can come or go. No larger cell was tried, and no second code has repeated a spectrum.", "lab_check": "Six measured peaks of crystalline β-Ga₂O₃, In₂O₃ and Mg(OH)₂ were compared with our nearest ones. On the scale that we had fixed beforehand, from the highest peaks of ZnO and MgO, r²SCAN's with a whole hole were 1.0 eV off on average, or 30% of the peaks' spacing, which misses our bar of 15%. That matched different peaks of MgO, so after seeing the spectra we set the scale here on ZnO alone. On it the miss is 0.5 eV (15%) with a whole hole in either functional, which is no fresh test. Half a hole does as well on the oxides, but gives no separate first peak in the hydroxide. The heights weren't checked, and we found no measured spectrum of a film like these or of a defect.", "series": "O K edges: added H atoms in amorphous Ga–Zn oxide (Ga:Zn = 5:1)", "cell": {"name": "cell 8, site 133", "atoms_with_no_defect": "Ga60 Zn12 O102", "side_Å": 12.8, "film's_density_g/cm³": 5.2}, "charge": "+1", "hydrogen_is": "a hydroxyl", "atoms_within_4_Å_of_the_defect_or_described_below,_by_their_numbers_in_this_cell,_xyz_in_Å": "H 174: 0.00 0.00 0.00; O 140: 0.27 -0.42 0.85; O 142: 0.41 0.39 -1.79; Ga 23: 1.31 0.94 1.69; Ga 25: 0.86 -2.23 0.11; O 116: -0.82 -2.26 -0.72; Ga 37: 2.24 0.47 -1.19; O 154: 1.96 1.72 0.16; Zn 70: -0.93 -0.88 -2.31; O 133: 2.36 -1.39 -0.71; O 87: -2.63 -0.26 -1.46; Ga 6: -0.36 2.01 -2.28; Ga 8: -2.56 -1.82 -0.16; O 141: -2.83 -0.70 1.29; O 72: -1.77 2.53 -1.18; Ga 4: -1.81 -0.92 2.80; O 125: -0.04 -0.97 3.38; O 84: 0.43 1.76 3.08; O 164: -0.09 3.57 0.93; O 110: -2.63 2.08 1.60; O 172: 1.18 -3.11 1.76; Ga 29: -1.86 3.31 0.52; O 94: 2.81 0.47 2.61; Ga 21: -3.24 1.44 -1.66; O 158: 0.95 3.23 -2.13", "about_this_form": ["A wider search in r²SCAN has since found a lower form at this site and charge."], "O": "atom 140", "is": "a hydroxyl's O", "neighbours_(and_how_many_O_each_metal_has)": "Ga at 1.90 Å (4 O), Ga at 2.04 Å (5 O); H at 0.982 Å", "from_the_defect_Å": 0.98, "in_the_perfect_film": "Ga at 1.87 Å (4 O), Ga at 1.95 Å (5 O), Ga at 2.02 Å (5 O)", "moved_from_there_Å": 0.45, "initial-state_shift_in_r²SCAN_eV": 1.06, "of_which_the_change_from_the_perfect_film_eV": 0.94, "absorption_in_the_perfect_film": {"cross-section_in_Mb_at_every_0.5_eV_from_528_eV": {"r²SCAN, whole hole": "0.00 0.00 0.00 0.00 0.00 0.00 0.00 0.02 0.06 0.18 0.53 1.10 1.47 1.32 1.02 0.89 0.79 0.66 0.63 0.68 0.70 0.65 0.55 0.53 0.52 0.49 0.49 0.56 0.54 0.50 0.49 0.44 0.38 0.38 0.37 0.38 0.43 0.48 0.45 0.41 0.38", "r²SCAN, half a hole": "0.00 0.00 0.00 0.00 0.00 0.00 0.01 0.03 0.08 0.19 0.39 0.70 1.07 1.25 1.25 1.19 1.03 0.92 0.84 0.80 0.83 0.79 0.73 0.71 0.66 0.60 0.66 0.70 0.66 0.64 0.59 0.52 0.50 0.46 0.43 0.47 0.54 0.55 0.52 0.49 0.42", "LAK, whole hole": "0.00 0.00 0.00 0.00 0.00 0.00 0.00 0.02 0.06 0.20 0.56 1.11 1.43 1.26 1.00 0.89 0.78 0.63 0.61 0.67 0.65 0.58 0.51 0.49 0.49 0.47 0.47 0.54 0.55 0.51 0.49 0.44 0.38 0.37 0.37 0.37 0.43 0.47 0.44 0.41 0.37"}, "peaks_in_eV_(and_Mb)": {"r²SCAN, whole hole": "534.1 (1.48), 537.9 (0.70), 541.7 (0.57), 546.5 (0.48)", "r²SCAN, half a hole": "534.7 (1.26), 541.4 (0.71), 546.3 (0.56)", "LAK, whole hole": "534.0 (1.44), 537.6 (0.67), 541.8 (0.55), 546.5 (0.47)"}, "edge_eV": {"r²SCAN, whole hole": 532.64, "r²SCAN, half a hole": 532.68, "LAK, whole hole": 532.6}, "mean_energy_eV": {"r²SCAN, whole hole": 538.83, "r²SCAN, half a hole": 539.23, "LAK, whole hole": 538.82}}, "absorption_with_the_defect": {"cross-section_in_Mb_at_every_0.5_eV_from_528_eV": {"r²SCAN, whole hole": "0.00 0.00 0.00 0.00 0.00 0.00 0.00 0.00 0.00 0.00 0.02 0.06 0.18 0.46 0.85 1.14 1.31 1.62 1.69 1.26 0.90 0.83 0.79 0.67 0.64 0.65 0.61 0.56 0.54 0.55 0.55 0.46 0.36 0.34 0.40 0.46 0.47 0.43 0.43 0.49 0.50", "r²SCAN, half a hole": "0.00 0.00 0.00 0.00 0.00 0.00 0.00 0.00 0.00 0.01 0.02 0.07 0.17 0.33 0.54 0.77 0.86 0.86 1.03 1.30 1.36 1.29 1.17 0.98 0.86 0.87 0.85 0.78 0.80 0.84 0.78 0.62 0.48 0.45 0.49 0.55 0.53 0.49 0.55 0.59 0.56", "LAK, whole hole": "0.00 0.00 0.00 0.00 0.00 0.00 0.00 0.00 0.00 0.00 0.02 0.06 0.16 0.41 0.80 1.15 1.43 1.68 1.60 1.16 0.85 0.79 0.76 0.64 0.61 0.64 0.61 0.55 0.52 0.52 0.54 0.49 0.39 0.35 0.38 0.44 0.47 0.44 0.42 0.46 0.49"}, "peaks_in_eV_(and_Mb)": {"r²SCAN, whole hole": "536.8 (1.73), 545.8 (0.47)", "r²SCAN, half a hole": "537.8 (1.36), 542.5 (0.84), 545.6 (0.56)", "LAK, whole hole": "536.7 (1.71)"}, "edge_eV": {"r²SCAN, whole hole": 534.17, "r²SCAN, half a hole": 534.28, "LAK, whole hole": 534.23}, "mean_energy_eV": {"r²SCAN, whole hole": 539.63, "r²SCAN, half a hole": 540.39, "LAK, whole hole": 539.64}}, "change_from_the_perfect_film_eV": {"edge": {"r²SCAN, whole hole": 1.53, "r²SCAN, half a hole": 1.6, "LAK, whole hole": 1.63}, "mean energy": {"r²SCAN, whole hole": 0.8, "r²SCAN, half a hole": 1.17, "LAK, whole hole": 0.82}}, "run_times": ["r²SCAN ground state, with core levels and field gradients, in VASP, 2 runs (174 to 175 atoms): 592 to 838 s each on 16 vCPUs (Intel Xeon).", "r²SCAN single point with a core hole, and its absorption at that density, in VASP, 2 runs (174 to 175 atoms): 2,451 to 2,943 s each on 16 vCPUs (AMD EPYC, Intel Xeon).", "r²SCAN single point with half a core hole, and its absorption at that density, in VASP, 2 runs (174 to 175 atoms): 1,288 to 2,438 s each on 16 vCPUs (AMD EPYC, Intel Xeon).", "LAK single point with a core hole, and its absorption at that density, in VASP, 2 runs (174 to 175 atoms): 1,379 to 1,848 s each on 16 vCPUs (AMD EPYC, Intel Xeon).", "LAK ground state, with core levels and field gradients, in VASP, 2 runs (174 to 175 atoms): 745 to 752 s each on 16 vCPUs (AMD EPYC, Intel Xeon)."]}